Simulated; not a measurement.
{"formula": "RbCaZrF7", "space_group": "Cmcm", "property": "band gap", "method": {"name": "HSE06, without phonons or spin–orbit coupling, but for the values that name the coupling", "program": "dft"}, "notes": ["Coordinates of k are in the reciprocal axes of the conventional cell."], "structure": {"cell": {"a": 6.884, "b": 11.13, "c": 8.542}, "sites": [["Rb", "4a", 0, 0, 0], ["Ca", "4c", 0, 0.3097, 0.25], ["Zr", "4c", 0, 0.6958, 0.25], ["F", "4c", 0, 0.5123, 0.25], ["F", "8f", 0, 0.2938, 0.5134], ["F", "8g", 0.1759, 0.8505, 0.25], ["F", "8g", 0.2068, 0.1435, 0.25]], "relaxed_in": "r²SCAN", "starting_structure": "a calculated one from the Materials Project"}, "values": {"band_gap_eV": 8.45, "gap_type": "direct", "valence_top_at": "zone-boundary point k = (0, 1, 0)", "conduction_bottom_at": "zone-boundary point k = (0, 1, 0)", "least_direct_gap_eV": 8.45, "band_gap_with_spin_orbit_eV": 8.44}, "ground_state": {"method": "r²SCAN", "program": "dft", "energy_above_hull_meV_per_atom": 0, "band_gap_eV": 6.87, "magnetic_order": "none"}, "notes_on_the_results": {"notes": ["The gap with spin–orbit coupling is HSE06's, less the 0.01 eV that the coupling takes from the gap in r²SCAN on this structure."], "on_the_method": {"known_error": "In our tests on 19 halides to which it gave over 6 eV, HSE06 was 2 eV narrower than the measured gap on average."}}, "run_times": {"this_property": ["HSE06 single point with band energies (20 atoms, 3×3×3 k-mesh, bands at 5 k-points): 37 s on 16 vCPUs (Intel Xeon).", "r²SCAN+SOC single point with band energies (20 atoms, 36 k-points, with a search for the band edges over many further k-points): 20 s on 16 vCPUs (AMD EPYC).", "Together these used 15 vCPU-minutes.", "Of these, the runs added for a study of the band edges with spin–orbit coupling (methods run: r²SCAN+SOC) used 5.3 vCPU-minutes.", "A calculation may also rest on runs that weren't added for it."]}}